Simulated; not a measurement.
{"material": "amorphous Zn₀.₉Al₀.₁O₁.₀₅ on 4H-SiC", "family": "amorphous insulators on GaN and silicon carbide", "design": {"channel": "4H-SiC", "host": "Zn", "guest": "Al", "share": 0.1, "nitrogen": 0}, "what": "one periodic stack of amorphous Zn₀.₉Al₀.₁O₁.₀₅ and 4H-SiC(0001), with two interfaces", "formula": "Al6Zn57C120H24O78Si120", "method": "Quenched from the melt with the learned potential PET-MAD, and partly relaxed in r²SCAN with the channel's inner planes held. The barriers use this stack's line-up, HSE06 edges for the channel, and dielectric-dependent PBE0 edges for the vibrating glass. The channel is two mirrored halves, whose backs are capped with hydrogen and face each other across a gap.", "check_against_measurements": {"summary": "Barriers for holes were compared with 18 photoemission values from three groups, mostly of simple oxides on GaN. A change of insulator within one group's values was 0.63 eV off, against 1.03 eV for predicting no change, but among the metal oxides alone it was hardly better than predicting no change. Barriers for electrons failed the same check (1.6 eV off, no better than no change), and oxynitrides, the interface's own dipole and the other properties are unchecked.", "properties": {"barrier for holes": {"bar": "missed, with an error in a change of 0.63 eV, where 0.5 was allowed and predicting no change gives 1.03", "least_change_taken_as_resolved": "0.65 eV"}}, "failed": {"barrier for electrons": "an error in a change of 1.63 eV, against a bar of 0.50 and 1.60 for predicting no change"}}, "known_limit": "Against 12 measured cases on GaN and SiC, ten of this method's conduction edges were within about 0.8 eV, as often high as low. MgO's was about 3 eV too low, and that of an oxide of Al and Ti 1.5 eV too high. So a change in the barrier for electrons between insulators was no better than predicting none.", "caveats": ["By our own rule, a cell is partly crystallised if its cations' strongest Bragg peak is over half a perfect crystal's. Glassy ones have 0.15 to 0.4 of it, and some lie between.", "The hybrid's gaps of these glasses can miss those of real films by about 2 eV either way. Silica's is 9.9 eV against a measured 8.9 (Afanas'ev and Stesmans, 2000), and MgO's barriers on GaN are 2.3 eV for holes and 0.1 for electrons, against a measured 1.2 and 2.8 (Supardan and colleagues, 2019)."], "quench_ps": 14.4, "partly_crystallised": false, "strongest_bragg_peak_of_the_cations": 0.216, "barriers_ev": {"electrons": -1.928, "holes": 2.133}, "r2scan_gap_at_one_k_point_ev": 0.911, "largest_force_left_ev_angstrom": 0.131, "structure_from_learned_potential": {"lattice_angstrom": [[9.228, 5.328, 0.0], [-9.228, 5.328, 0.0], [0.0, 0.0, 48.116]], "sites_fractional": [["Si", 0.0018, 0.5036, 0.5691], ["Si", 0.1733, 0.8405, 0.5698], ["Si", 0.0003, 0.0013, 0.5706], ["Si", 0.1661, 0.3376, 0.5684], ["Si", 0.3374, 0.6723, 0.5701], ["Si", 0.3362, 0.1765, 0.5693], ["Si", 0.4995, 0.499, 0.5702], ["Si", 0.6688, 0.8349, 0.5706], ["Si", 0.5031, 0.0069, 0.5688], ["Si", 0.6697, 0.3376, 0.5701], ["Si", 0.8359, 0.6687, 0.5694], ["Si", 0.8342, 0.169, 0.5698], ["C", 0.1708, 0.6716, 0.5568], ["C", 0.3365, 0.0073, 0.5564], ["C", 0.1659, 0.1691, 0.5567], ["C", 0.3355, 0.5043, 0.5568], ["C", 0.5033, 0.8379, 0.5571], ["C", 0.5031, 0.3373, 0.556], ["C", 0.6671, 0.6678, 0.5573], ["C", 0.8341, 0.0009, 0.5571], ["C", 0.6692, 0.1707, 0.5564], ["C", 0.8353, 0.5033, 0.5563], ["C", 0.003, 0.8362, 0.5571], ["C", 0.9993, 0.3356, 0.5558], ["Si", 0.1674, 0.6675, 0.5175], ["Si", 0.3338, 0.0014, 0.5172], ["Si", 0.1661, 0.1666, 0.5174], ["Si", 0.3338, 0.5009, 0.5175], ["Si", 0.5006, 0.8339, 0.5175], ["Si", 0.5007, 0.334, 0.5172], ["Si", 0.6665, 0.6667, 0.5177], ["Si", 0.8333, 0.9999, 0.5176], ["Si", 0.6672, 0.1675, 0.5173], ["Si", 0.8334, 0.5004, 0.5173], ["Si", 0.0005, 0.8338, 0.5176], ["Si", 0.9994, 0.3335, 0.5171], ["C", 0.1667, 0.5, 0.5042], ["C", 0.3333, 0.8333, 0.5042], ["C", 0.1667, 1.0, 0.5042], ["C", 0.3333, 0.3333, 0.5042], ["C", 0.5, 0.6667, 0.5042], ["C", 0.5, 0.1667, 0.5042], ["C", 0.6667, 0.5, 0.5042], ["C", 0.8333, 0.8333, 0.5042], ["C", 0.6667, 1.0, 0.5042], ["C", 0.8333, 0.3333, 0.5042], ["C", 0.0, 0.6667, 0.5042], ["C", 0.0, 0.1667, 0.5042], ["Si", 0.1667, 0.5, 0.4649], ["Si", 0.3333, 0.8333, 0.4649], ["Si", 0.1667, 1.0, 0.4649], ["Si", 0.3333, 0.3333, 0.4649], ["Si", 0.5, 0.6667, 0.4649], ["Si", 0.5, 0.1667, 0.4649], ["Si", 0.6667, 0.5, 0.4649], ["Si", 0.8333, 0.8333, 0.4649], ["Si", 0.6667, 1.0, 0.4649], ["Si", 0.8333, 0.3333, 0.4649], ["Si", 0.0, 0.6667, 0.4649], ["Si", 0.0, 0.1667, 0.4649], ["C", 0.1667, 0.6667, 0.4518], ["C", 0.3333, 0.0, 0.4518], ["C", 0.1667, 0.1667, 0.4518], ["C", 0.3333, 0.5, 0.4518], ["C", 0.5, 0.8333, 0.4518], ["C", 0.5, 0.3333, 0.4518], ["C", 0.6667, 0.6667, 0.4518], ["C", 0.8333, 0.0, 0.4518], ["C", 0.6667, 0.1667, 0.4518], ["C", 0.8333, 0.5, 0.4518], ["C", 0.0, 0.8333, 0.4518], ["C", 0.0, 0.3333, 0.4518], ["Si", 0.1667, 0.6667, 0.4125], ["Si", 0.3333, 0.0, 0.4125], ["Si", 0.1667, 0.1667, 0.4125], ["Si", 0.3333, 0.5, 0.4125], ["Si", 0.5, 0.8333, 0.4125], ["Si", 0.5, 0.3333, 0.4125], ["Si", 0.6667, 0.6667, 0.4125], ["Si", 0.8333, 0.0, 0.4125], ["Si", 0.6667, 0.1667, 0.4125], ["Si", 0.8333, 0.5, 0.4125], ["Si", 0.0, 0.8333, 0.4125], ["Si", 0.0, 0.3333, 0.4125], ["C", 1.0, 0.5, 0.3996], ["C", 0.1667, 0.8333, 0.3996], ["C", 0.0, 0.0, 0.3996], ["C", 0.1667, 0.3333, 0.3996], ["C", 0.3333, 0.6667, 0.3996], ["C", 0.3333, 0.1667, 0.3996], ["C", 0.5, 0.5, 0.3996], ["C", 0.6667, 0.8333, 0.3996], ["C", 0.5, 1.0, 0.3996], ["C", 0.6667, 0.3333, 0.3996], ["C", 0.8333, 0.6667, 0.3996], ["C", 0.8333, 0.1667, 0.3996], ["Si", 1.0, 0.5, 0.3602], ["Si", 0.1667, 0.8333, 0.3602], ["Si", 0.0, 0.0, 0.3602], ["Si", 0.1667, 0.3333, 0.3602], ["Si", 0.3333, 0.6667, 0.3602], ["Si", 0.3333, 0.1667, 0.3602], ["Si", 0.5, 0.5, 0.3602], ["Si", 0.6667, 0.8333, 0.3602], ["Si", 0.5, 1.0, 0.3602], ["Si", 0.6667, 0.3333, 0.3602], ["Si", 0.8333, 0.6667, 0.3602], ["Si", 0.8333, 0.1667, 0.3602], ["C", 0.1667, 0.6667, 0.3471], ["C", 0.3333, 0.0, 0.3471], ["C", 0.1667, 0.1667, 0.3471], ["C", 0.3333, 0.5, 0.3471], ["C", 0.5, 0.8333, 0.3471], ["C", 0.5, 0.3333, 0.3471], ["C", 0.6667, 0.6667, 0.3471], ["C", 0.8333, 0.0, 0.3471], ["C", 0.6667, 0.1667, 0.3471], ["C", 0.8333, 0.5, 0.3471], ["C", 0.0, 0.8333, 0.3471], ["C", 0.0, 0.3333, 0.3471], ["H", 0.1667, 0.6667, 0.3249], ["H", 0.3333, 0.0, 0.3249], ["H", 0.1667, 0.1667, 0.3249], ["H", 0.3333, 0.5, 0.3249], ["H", 0.5, 0.8333, 0.3249], ["H", 0.5, 0.3333, 0.3249], ["H", 0.6667, 0.6667, 0.3249], ["H", 0.8333, 0.0, 0.3249], ["H", 0.6667, 0.1667, 0.3249], ["H", 0.8333, 0.5, 0.3249], ["H", 0.0, 0.8333, 0.3249], ["H", 0.0, 0.3333, 0.3249], ["Si", 0.0023, 0.5007, 0.9983], ["Si", 0.1666, 0.833, 0.9984], ["Si", 0.9991, 0.0002, 0.9988], ["Si", 0.1646, 0.3318, 0.0001], ["Si", 0.3333, 0.6669, 0.9988], ["Si", 0.3343, 0.1665, 0.9993], ["Si", 0.5028, 0.4988, 0.0004], ["Si", 0.6636, 0.8315, 0.9991], ["Si", 0.4989, 0.9993, 0.0004], ["Si", 0.667, 0.3331, 0.0001], ["Si", 0.8368, 0.6698, 0.0003], ["Si", 0.8309, 0.1658, 0.0003], ["C", 0.1678, 0.6673, 0.0123], ["C", 0.3317, 0.9992, 0.0125], ["C", 0.1669, 0.1664, 0.0126], ["C", 0.334, 0.5002, 0.012], ["C", 0.4983, 0.832, 0.0128], ["C", 0.5, 0.3322, 0.0133], ["C", 0.6676, 0.6669, 0.013], ["C", 0.8314, 0.9983, 0.0127], ["C", 0.665, 0.166, 0.0134], ["C", 0.8352, 0.5006, 0.0125], ["C", 0.0028, 0.8356, 0.0126], ["C", 0.9994, 0.3335, 0.0128], ["Si", 0.1669, 0.6669, 0.0517], ["Si", 0.3326, 0.9997, 0.052], ["Si", 0.1666, 0.1664, 0.0519], ["Si", 0.3334, 0.5003, 0.0519], ["Si", 0.4996, 0.8329, 0.0521], ["Si", 0.4999, 0.333, 0.0523], ["Si", 0.667, 0.6668, 0.0522], ["Si", 0.8329, 0.9994, 0.0519], ["Si", 0.6663, 0.1665, 0.0524], ["Si", 0.834, 0.5001, 0.0519], ["Si", 0.0009, 0.834, 0.0519], ["Si", 0.9999, 0.3336, 0.0521], ["C", 0.1667, 0.5, 0.0653], ["C", 0.3333, 0.8333, 0.0653], ["C", 0.1667, 1.0, 0.0653], ["C", 0.3333, 0.3333, 0.0653], ["C", 0.5, 0.6667, 0.0653], ["C", 0.5, 0.1667, 0.0653], ["C", 0.6667, 0.5, 0.0653], ["C", 0.8333, 0.8333, 0.0653], ["C", 0.6667, 1.0, 0.0653], ["C", 0.8333, 0.3333, 0.0653], ["C", 0.0, 0.6667, 0.0653], ["C", 0.0, 0.1667, 0.0653], ["Si", 0.1667, 0.5, 0.1047], ["Si", 0.3333, 0.8333, 0.1047], ["Si", 0.1667, 1.0, 0.1047], ["Si", 0.3333, 0.3333, 0.1047], ["Si", 0.5, 0.6667, 0.1047], ["Si", 0.5, 0.1667, 0.1047], ["Si", 0.6667, 0.5, 0.1047], ["Si", 0.8333, 0.8333, 0.1047], ["Si", 0.6667, 1.0, 0.1047], ["Si", 0.8333, 0.3333, 0.1047], ["Si", 0.0, 0.6667, 0.1047], ["Si", 0.0, 0.1667, 0.1047], ["C", 0.1667, 0.6667, 0.1178], ["C", 0.3333, 0.0, 0.1178], ["C", 0.1667, 0.1667, 0.1178], ["C", 0.3333, 0.5, 0.1178], ["C", 0.5, 0.8333, 0.1178], ["C", 0.5, 0.3333, 0.1178], ["C", 0.6667, 0.6667, 0.1178], ["C", 0.8333, 0.0, 0.1178], ["C", 0.6667, 0.1667, 0.1178], ["C", 0.8333, 0.5, 0.1178], ["C", 0.0, 0.8333, 0.1178], ["C", 0.0, 0.3333, 0.1178], ["Si", 0.1667, 0.6667, 0.157], ["Si", 0.3333, 0.0, 0.157], ["Si", 0.1667, 0.1667, 0.157], ["Si", 0.3333, 0.5, 0.157], ["Si", 0.5, 0.8333, 0.157], ["Si", 0.5, 0.3333, 0.157], ["Si", 0.6667, 0.6667, 0.157], ["Si", 0.8333, 0.0, 0.157], ["Si", 0.6667, 0.1667, 0.157], ["Si", 0.8333, 0.5, 0.157], ["Si", 0.0, 0.8333, 0.157], ["Si", 0.0, 0.3333, 0.157], ["C", 1.0, 0.5, 0.17], ["C", 0.1667, 0.8333, 0.17], ["C", 0.0, 0.0, 0.17], ["C", 0.1667, 0.3333, 0.17], ["C", 0.3333, 0.6667, 0.17], ["C", 0.3333, 0.1667, 0.17], ["C", 0.5, 0.5, 0.17], ["C", 0.6667, 0.8333, 0.17], ["C", 0.5, 1.0, 0.17], ["C", 0.6667, 0.3333, 0.17], ["C", 0.8333, 0.6667, 0.17], ["C", 0.8333, 0.1667, 0.17], ["Si", 1.0, 0.5, 0.2093], ["Si", 0.1667, 0.8333, 0.2093], ["Si", 0.0, 0.0, 0.2093], ["Si", 0.1667, 0.3333, 0.2093], ["Si", 0.3333, 0.6667, 0.2093], ["Si", 0.3333, 0.1667, 0.2093], ["Si", 0.5, 0.5, 0.2093], ["Si", 0.6667, 0.8333, 0.2093], ["Si", 0.5, 1.0, 0.2093], ["Si", 0.6667, 0.3333, 0.2093], ["Si", 0.8333, 0.6667, 0.2093], ["Si", 0.8333, 0.1667, 0.2093], ["C", 0.1667, 0.6667, 0.2224], ["C", 0.3333, 0.0, 0.2224], ["C", 0.1667, 0.1667, 0.2224], ["C", 0.3333, 0.5, 0.2224], ["C", 0.5, 0.8333, 0.2224], ["C", 0.5, 0.3333, 0.2224], ["C", 0.6667, 0.6667, 0.2224], ["C", 0.8333, 0.0, 0.2224], ["C", 0.6667, 0.1667, 0.2224], ["C", 0.8333, 0.5, 0.2224], ["C", 0.0, 0.8333, 0.2224], ["C", 0.0, 0.3333, 0.2224], ["H", 0.1667, 0.6667, 0.2447], ["H", 0.3333, 0.0, 0.2447], ["H", 0.1667, 0.1667, 0.2447], ["H", 0.3333, 0.5, 0.2447], ["H", 0.5, 0.8333, 0.2447], ["H", 0.5, 0.3333, 0.2447], ["H", 0.6667, 0.6667, 0.2447], ["H", 0.8333, 0.0, 0.2447], ["H", 0.6667, 0.1667, 0.2447], ["H", 0.8333, 0.5, 0.2447], ["H", 0.0, 0.8333, 0.2447], ["H", 0.0, 0.3333, 0.2447], ["Zn", 0.2682, 0.4465, 0.679], ["O", 0.7854, 0.3438, 0.6541], ["Zn", 0.9337, 0.1748, 0.8871], ["O", 0.1367, 0.9742, 0.6596], ["O", 0.5934, 0.9521, 0.7782], ["Zn", 0.834, 0.3539, 0.9093], ["O", 0.9139, 0.7127, 0.8061], ["O", 0.3371, 0.6692, 0.9639], ["Zn", 0.7316, 0.3054, 0.728], ["O", 0.8904, 0.033, 0.9162], ["Zn", 0.1725, 0.5047, 0.9382], ["Zn", 0.027, 0.8432, 0.625], ["O", 0.2084, 0.4377, 0.8639], ["Zn", 0.3301, 0.0805, 0.931], ["Zn", 0.9442, 0.3877, 0.6786], ["Zn", 0.2799, 0.3803, 0.8318], ["Zn", 0.1933, 0.8946, 0.728], ["O", 0.8619, 0.201, 0.8138], ["O", 0.9751, 0.6187, 0.7605], ["O", 0.2202, 0.7727, 0.7988], ["O", 0.8331, 0.1636, 0.6037], ["O", 0.4002, 0.063, 0.7935], ["Zn", 0.9382, 0.9133, 0.746], ["Zn", 0.862, 0.359, 0.8348], ["O", 0.8949, 0.322, 0.8713], ["Zn", 0.3922, 0.8853, 0.7729], ["O", 0.3562, 0.9407, 0.9104], ["Zn", 0.0013, 0.2347, 0.7237], ["O", 0.6937, 0.6854, 0.9192], ["O", 0.3279, 0.2913, 0.7617], ["Zn", 0.7874, 0.9493, 0.6377], ["O", 0.0419, 0.1025, 0.866], ["Zn", 0.0175, 0.189, 0.6228], ["O", 0.6273, 0.9889, 0.6504], ["O", 0.9845, 0.8189, 0.7153], ["Zn", 0.0544, 0.0148, 0.9025], ["Zn", 0.6149, 0.4441, 0.8497], ["O", 0.9779, 0.6788, 0.6523], ["O", 0.172, 0.1755, 0.8157], ["O", 0.6773, 0.3412, 0.6038], ["Zn", 0.7871, 0.7939, 0.7979], ["O", 0.9342, 0.1138, 0.6589], ["O", 0.8441, 0.6776, 0.9664], ["O", 0.4599, 0.1916, 0.6507], ["O", 0.3506, 0.4946, 0.9214], ["O", 0.2526, 0.1836, 0.91], ["O", 0.3426, 0.195, 0.6032], ["O", 0.9972, 0.81, 0.9044], ["Zn", 0.5906, 0.2135, 0.7946], ["O", 0.1409, 0.6251, 0.903], ["Zn", 0.2994, 0.2256, 0.7253], ["Zn", 0.6694, 0.6427, 0.6252], ["Zn", 0.1745, 0.8091, 0.8901], ["O", 0.1358, 0.4972, 0.6603], ["Zn", 0.2219, 0.1147, 0.8527], ["Zn", 0.3438, 0.8365, 0.9455], ["O", 0.4958, 0.9995, 0.9663], ["O", 0.5703, 0.4834, 0.6543], ["Al", 0.0814, 0.4753, 0.8796], ["O", 0.0231, 0.3478, 0.9146], ["Zn", 0.5293, 0.0419, 0.8839], ["Zn", 0.4936, 0.8453, 0.6245], ["Zn", 0.1915, 0.5953, 0.8195], ["O", 0.0251, 0.5568, 0.7055], ["O", 0.7567, 0.7785, 0.6603], ["Zn", 0.9769, 0.7105, 0.8454], ["Zn", 0.9846, 0.1802, 0.9452], ["Zn", 0.3128, 0.3748, 0.8889], ["O", 0.2751, 0.3199, 0.6506], ["Zn", 0.1374, 0.6795, 0.6724], ["O", 0.6644, 0.3303, 0.9661], ["O", 0.343, 0.6796, 0.6047], ["O", 0.1131, 0.9316, 0.7658], ["Zn", 0.8216, 0.8641, 0.9424], ["Zn", 0.2554, 0.1222, 0.7853], ["Zn", 0.6351, 0.3627, 0.6731], ["Zn", 0.8943, 0.2385, 0.7752], ["O", 0.5089, 0.4927, 0.9661], ["O", 0.8395, 0.6707, 0.6038], ["Al", 0.425, 0.336, 0.632], ["O", 0.4187, 0.6306, 0.6958], ["O", 0.8234, 0.1674, 0.9666], ["Zn", 0.1178, 0.573, 0.741], ["Zn", 0.8818, 0.6063, 0.7198], ["O", 0.9933, 0.0038, 0.9651], ["Al", 0.6895, 0.9263, 0.751], ["O", 0.1766, 0.9038, 0.8529], ["O", 0.6506, 0.8203, 0.9652], ["O", 0.9948, 0.9975, 0.6049], ["O", 0.1622, 0.3452, 0.6021], ["O", 0.5223, 0.9988, 0.8454], ["Zn", 0.658, 0.1589, 0.948], ["Zn", 0.6849, 0.5046, 0.9476], ["Zn", 0.3331, 0.028, 0.6764], ["O", 0.702, 0.3838, 0.8186], ["Zn", 0.966, 0.0936, 0.8286], ["O", 0.2988, 0.5201, 0.804], ["Zn", 0.0, 0.663, 0.9435], ["O", 0.3376, 0.0799, 0.7147], ["O", 0.2985, 0.7745, 0.7375], ["Zn", 0.3368, 0.9402, 0.8286], ["O", 0.0074, 0.5088, 0.6028], ["O", 0.6951, 0.4423, 0.7104], ["O", 0.7384, 0.7919, 0.7594], ["O", 0.497, 0.4871, 0.6043], ["O", 0.0153, 0.5098, 0.9645], ["O", 0.826, 0.5241, 0.9182], ["Zn", 0.5155, 0.6517, 0.9407], ["Al", 0.8165, 0.6622, 0.8989], ["Zn", 0.8242, 0.4974, 0.7872], ["O", 0.3303, 0.8393, 0.681], ["O", 0.6003, 0.9106, 0.7179], ["O", 0.0738, 0.3837, 0.7548], ["Zn", 0.9444, 0.8137, 0.6758], ["O", 0.1698, 0.2663, 0.704], ["O", 0.1597, 0.3303, 0.9658], ["O", 0.6606, 0.8226, 0.6053], ["Al", 0.0654, 0.7689, 0.7838], ["O", 0.8308, 0.2289, 0.706], ["Zn", 0.3467, 0.0358, 0.6221], ["O", 0.8785, 0.0713, 0.7493], ["Zn", 0.1272, 0.1444, 0.6694], ["Zn", 0.3226, 0.3306, 0.9454], ["Zn", 0.6836, 0.1813, 0.6275], ["Zn", 0.7194, 0.0508, 0.6859], ["Zn", 0.2428, 0.3979, 0.773], ["O", 0.1898, 0.8611, 0.6037], ["Zn", 0.1733, 0.5128, 0.6218], ["O", 0.3386, 0.1748, 0.9652], ["Zn", 0.5823, 0.6382, 0.6792], ["O", 0.4105, 0.3333, 0.8551], ["O", 0.6459, 0.1825, 0.9094], ["O", 0.7837, 0.611, 0.8636], ["Zn", 0.8588, 0.5068, 0.6271], ["Al", 0.4152, 0.7896, 0.7074], ["O", 0.7835, 0.9157, 0.824], ["O", 0.1697, 0.8297, 0.9638], ["O", 0.0451, 0.5642, 0.845], ["O", 0.7472, 0.3022, 0.7671], ["Zn", 0.6635, 0.9999, 0.8189], ["O", 0.5027, 0.0124, 0.6033]]}, "structure_after_r2scan": {"lattice_angstrom": [[9.228, 5.328, 0.0], [-9.228, 5.328, 0.0], [0.0, 0.0, 48.116]], "sites_fractional": [["Si", 0.0005, 0.5014, 0.5693], ["Si", 0.1718, 0.8378, 0.5698], ["Si", 0.9999, 0.9992, 0.5705], ["Si", 0.1663, 0.3359, 0.5684], ["Si", 0.3356, 0.6695, 0.57], ["Si", 0.3356, 0.1746, 0.5691], ["Si", 0.4982, 0.4972, 0.5701], ["Si", 0.6686, 0.8336, 0.5706], ["Si", 0.5024, 0.0049, 0.5687], ["Si", 0.6682, 0.3361, 0.57], ["Si", 0.8351, 0.667, 0.5695], ["Si", 0.8329, 0.1671, 0.5696], ["C", 0.1692, 0.6694, 0.557], ["C", 0.3356, 0.0051, 0.5566], ["C", 0.1656, 0.1673, 0.5567], ["C", 0.3349, 0.5027, 0.5567], ["C", 0.5025, 0.836, 0.5574], ["C", 0.5022, 0.3359, 0.556], ["C", 0.6665, 0.6665, 0.5575], ["C", 0.8337, 0.9996, 0.5571], ["C", 0.6682, 0.1693, 0.5565], ["C", 0.8344, 0.5017, 0.5565], ["C", 0.0021, 0.8342, 0.5571], ["C", 0.9989, 0.3341, 0.5561], ["Si", 0.1671, 0.6671, 0.5175], ["Si", 0.3337, 0.0011, 0.5173], ["Si", 0.166, 0.1663, 0.5173], ["Si", 0.3337, 0.5006, 0.5173], ["Si", 0.5006, 0.8336, 0.5175], ["Si", 0.5005, 0.3338, 0.5172], ["Si", 0.6664, 0.6664, 0.5177], ["Si", 0.8333, 0.9996, 0.5176], ["Si", 0.667, 0.1673, 0.5173], ["Si", 0.8333, 0.5001, 0.5173], ["Si", 0.0004, 0.8334, 0.5175], ["Si", 0.9994, 0.3332, 0.5171], ["C", 0.1667, 0.5, 0.5042], ["C", 0.3333, 0.8333, 0.5042], ["C", 0.1667, 1.0, 0.5042], ["C", 0.3333, 0.3333, 0.5042], ["C", 0.5, 0.6667, 0.5042], ["C", 0.5, 0.1667, 0.5042], ["C", 0.6667, 0.5, 0.5042], ["C", 0.8333, 0.8333, 0.5042], ["C", 0.6667, 1.0, 0.5042], ["C", 0.8333, 0.3333, 0.5042], ["C", 0.0, 0.6667, 0.5042], ["C", 0.0, 0.1667, 0.5042], ["Si", 0.1667, 0.5, 0.4649], ["Si", 0.3333, 0.8333, 0.4649], ["Si", 0.1667, 1.0, 0.4649], ["Si", 0.3333, 0.3333, 0.4649], ["Si", 0.5, 0.6667, 0.4649], ["Si", 0.5, 0.1667, 0.4649], ["Si", 0.6667, 0.5, 0.4649], ["Si", 0.8333, 0.8333, 0.4649], ["Si", 0.6667, 1.0, 0.4649], ["Si", 0.8333, 0.3333, 0.4649], ["Si", 0.0, 0.6667, 0.4649], ["Si", 0.0, 0.1667, 0.4649], ["C", 0.1667, 0.6667, 0.4518], ["C", 0.3333, 0.0, 0.4518], ["C", 0.1667, 0.1667, 0.4518], ["C", 0.3333, 0.5, 0.4518], ["C", 0.5, 0.8333, 0.4518], ["C", 0.5, 0.3333, 0.4518], ["C", 0.6667, 0.6667, 0.4518], ["C", 0.8333, 0.0, 0.4518], ["C", 0.6667, 0.1667, 0.4518], ["C", 0.8333, 0.5, 0.4518], ["C", 0.0, 0.8333, 0.4518], ["C", 0.0, 0.3333, 0.4518], ["Si", 0.1667, 0.6667, 0.4125], ["Si", 0.3333, 0.0, 0.4125], ["Si", 0.1667, 0.1667, 0.4125], ["Si", 0.3333, 0.5, 0.4125], ["Si", 0.5, 0.8333, 0.4125], ["Si", 0.5, 0.3333, 0.4125], ["Si", 0.6667, 0.6667, 0.4125], ["Si", 0.8333, 0.0, 0.4125], ["Si", 0.6667, 0.1667, 0.4125], ["Si", 0.8333, 0.5, 0.4125], ["Si", 0.0, 0.8333, 0.4125], ["Si", 0.0, 0.3333, 0.4125], ["C", 1.0, 0.5, 0.3996], ["C", 0.1667, 0.8333, 0.3996], ["C", 0.0, 0.0, 0.3996], ["C", 0.1667, 0.3333, 0.3996], ["C", 0.3333, 0.6667, 0.3996], ["C", 0.3333, 0.1667, 0.3996], ["C", 0.5, 0.5, 0.3996], ["C", 0.6667, 0.8333, 0.3996], ["C", 0.5, 1.0, 0.3996], ["C", 0.6667, 0.3333, 0.3996], ["C", 0.8333, 0.6667, 0.3996], ["C", 0.8333, 0.1667, 0.3996], ["Si", 1.0, 0.5, 0.3602], ["Si", 0.1667, 0.8333, 0.3602], ["Si", 0.0, 0.0, 0.3602], ["Si", 0.1667, 0.3333, 0.3602], ["Si", 0.3333, 0.6667, 0.3602], ["Si", 0.3333, 0.1667, 0.3602], ["Si", 0.5, 0.5, 0.3602], ["Si", 0.6667, 0.8333, 0.3602], ["Si", 0.5, 1.0, 0.3602], ["Si", 0.6667, 0.3333, 0.3602], ["Si", 0.8333, 0.6667, 0.3602], ["Si", 0.8333, 0.1667, 0.3602], ["C", 0.1667, 0.6667, 0.3471], ["C", 0.3333, 0.0, 0.3471], ["C", 0.1667, 0.1667, 0.3471], ["C", 0.3333, 0.5, 0.3471], ["C", 0.5, 0.8333, 0.3471], ["C", 0.5, 0.3333, 0.3471], ["C", 0.6667, 0.6667, 0.3471], ["C", 0.8333, 0.0, 0.3471], ["C", 0.6667, 0.1667, 0.3471], ["C", 0.8333, 0.5, 0.3471], ["C", 0.0, 0.8333, 0.3471], ["C", 0.0, 0.3333, 0.3471], ["H", 0.1667, 0.6667, 0.3249], ["H", 0.3333, 0.0, 0.3249], ["H", 0.1667, 0.1667, 0.3249], ["H", 0.3333, 0.5, 0.3249], ["H", 0.5, 0.8333, 0.3249], ["H", 0.5, 0.3333, 0.3249], ["H", 0.6667, 0.6667, 0.3249], ["H", 0.8333, 0.0, 0.3249], ["H", 0.6667, 0.1667, 0.3249], ["H", 0.8333, 0.5, 0.3249], ["H", 0.0, 0.8333, 0.3249], ["H", 0.0, 0.3333, 0.3249], ["Si", 0.0007, 0.4991, 0.9984], ["Si", 0.1658, 0.8322, 0.9987], ["Si", 0.9977, 0.9978, 0.9993], ["Si", 0.162, 0.3293, 0.0005], ["Si", 0.332, 0.6631, 0.999], ["Si", 0.3316, 0.164, 0.9994], ["Si", 0.5017, 0.4971, 0.0013], ["Si", 0.6612, 0.8288, 0.9995], ["Si", 0.4969, 0.9966, 0.0008], ["Si", 0.6643, 0.3291, 0.0004], ["Si", 0.8344, 0.6671, 0.0007], ["Si", 0.8295, 0.1639, 0.0005], ["C", 0.1668, 0.6657, 0.0121], ["C", 0.3306, 0.9981, 0.0126], ["C", 0.1653, 0.1644, 0.0127], ["C", 0.3322, 0.4974, 0.0123], ["C", 0.4964, 0.8294, 0.0129], ["C", 0.4978, 0.3294, 0.0134], ["C", 0.6666, 0.6654, 0.0134], ["C", 0.83, 0.9964, 0.0126], ["C", 0.6637, 0.1634, 0.0135], ["C", 0.8332, 0.4982, 0.0124], ["C", 0.0011, 0.8331, 0.0127], ["C", 0.9977, 0.3322, 0.0128], ["Si", 0.1668, 0.6667, 0.0517], ["Si", 0.3323, 0.9995, 0.0521], ["Si", 0.1663, 0.166, 0.0521], ["Si", 0.333, 0.4998, 0.0521], ["Si", 0.4992, 0.8324, 0.0522], ["Si", 0.4994, 0.3323, 0.0524], ["Si", 0.6669, 0.6667, 0.0524], ["Si", 0.8326, 0.999, 0.052], ["Si", 0.6661, 0.1661, 0.0525], ["Si", 0.8336, 0.4996, 0.0519], ["Si", 0.0006, 0.8335, 0.0521], ["Si", 0.9995, 0.3334, 0.0521], ["C", 0.1667, 0.5, 0.0653], ["C", 0.3333, 0.8333, 0.0653], ["C", 0.1667, 1.0, 0.0653], ["C", 0.3333, 0.3333, 0.0653], ["C", 0.5, 0.6667, 0.0653], ["C", 0.5, 0.1667, 0.0653], ["C", 0.6667, 0.5, 0.0653], ["C", 0.8333, 0.8333, 0.0653], ["C", 0.6667, 1.0, 0.0653], ["C", 0.8333, 0.3333, 0.0653], ["C", 0.0, 0.6667, 0.0653], ["C", 0.0, 0.1667, 0.0653], ["Si", 0.1667, 0.5, 0.1047], ["Si", 0.3333, 0.8333, 0.1047], ["Si", 0.1667, 1.0, 0.1047], ["Si", 0.3333, 0.3333, 0.1047], ["Si", 0.5, 0.6667, 0.1047], ["Si", 0.5, 0.1667, 0.1047], ["Si", 0.6667, 0.5, 0.1047], ["Si", 0.8333, 0.8333, 0.1047], ["Si", 0.6667, 1.0, 0.1047], ["Si", 0.8333, 0.3333, 0.1047], ["Si", 0.0, 0.6667, 0.1047], ["Si", 0.0, 0.1667, 0.1047], ["C", 0.1667, 0.6667, 0.1178], ["C", 0.3333, 0.0, 0.1178], ["C", 0.1667, 0.1667, 0.1178], ["C", 0.3333, 0.5, 0.1178], ["C", 0.5, 0.8333, 0.1178], ["C", 0.5, 0.3333, 0.1178], ["C", 0.6667, 0.6667, 0.1178], ["C", 0.8333, 0.0, 0.1178], ["C", 0.6667, 0.1667, 0.1178], ["C", 0.8333, 0.5, 0.1178], ["C", 0.0, 0.8333, 0.1178], ["C", 0.0, 0.3333, 0.1178], ["Si", 0.1667, 0.6667, 0.157], ["Si", 0.3333, 0.0, 0.157], ["Si", 0.1667, 0.1667, 0.157], ["Si", 0.3333, 0.5, 0.157], ["Si", 0.5, 0.8333, 0.157], ["Si", 0.5, 0.3333, 0.157], ["Si", 0.6667, 0.6667, 0.157], ["Si", 0.8333, 0.0, 0.157], ["Si", 0.6667, 0.1667, 0.157], ["Si", 0.8333, 0.5, 0.157], ["Si", 0.0, 0.8333, 0.157], ["Si", 0.0, 0.3333, 0.157], ["C", 1.0, 0.5, 0.17], ["C", 0.1667, 0.8333, 0.17], ["C", 0.0, 0.0, 0.17], ["C", 0.1667, 0.3333, 0.17], ["C", 0.3333, 0.6667, 0.17], ["C", 0.3333, 0.1667, 0.17], ["C", 0.5, 0.5, 0.17], ["C", 0.6667, 0.8333, 0.17], ["C", 0.5, 1.0, 0.17], ["C", 0.6667, 0.3333, 0.17], ["C", 0.8333, 0.6667, 0.17], ["C", 0.8333, 0.1667, 0.17], ["Si", 1.0, 0.5, 0.2093], ["Si", 0.1667, 0.8333, 0.2093], ["Si", 0.0, 0.0, 0.2093], ["Si", 0.1667, 0.3333, 0.2093], ["Si", 0.3333, 0.6667, 0.2093], ["Si", 0.3333, 0.1667, 0.2093], ["Si", 0.5, 0.5, 0.2093], ["Si", 0.6667, 0.8333, 0.2093], ["Si", 0.5, 1.0, 0.2093], ["Si", 0.6667, 0.3333, 0.2093], ["Si", 0.8333, 0.6667, 0.2093], ["Si", 0.8333, 0.1667, 0.2093], ["C", 0.1667, 0.6667, 0.2224], ["C", 0.3333, 0.0, 0.2224], ["C", 0.1667, 0.1667, 0.2224], ["C", 0.3333, 0.5, 0.2224], ["C", 0.5, 0.8333, 0.2224], ["C", 0.5, 0.3333, 0.2224], ["C", 0.6667, 0.6667, 0.2224], ["C", 0.8333, 0.0, 0.2224], ["C", 0.6667, 0.1667, 0.2224], ["C", 0.8333, 0.5, 0.2224], ["C", 0.0, 0.8333, 0.2224], ["C", 0.0, 0.3333, 0.2224], ["H", 0.1667, 0.6667, 0.2447], ["H", 0.3333, 0.0, 0.2447], ["H", 0.1667, 0.1667, 0.2447], ["H", 0.3333, 0.5, 0.2447], ["H", 0.5, 0.8333, 0.2447], ["H", 0.5, 0.3333, 0.2447], ["H", 0.6667, 0.6667, 0.2447], ["H", 0.8333, 0.0, 0.2447], ["H", 0.6667, 0.1667, 0.2447], ["H", 0.8333, 0.5, 0.2447], ["H", 0.0, 0.8333, 0.2447], ["H", 0.0, 0.3333, 0.2447], ["Zn", 0.2582, 0.4282, 0.6794], ["O", 0.7759, 0.3261, 0.6539], ["Zn", 0.9034, 0.1415, 0.8881], ["O", 0.121, 0.9573, 0.6603], ["O", 0.5766, 0.9212, 0.7794], ["Zn", 0.8276, 0.3371, 0.9094], ["O", 0.9002, 0.6814, 0.8062], ["O", 0.334, 0.6586, 0.9638], ["Zn", 0.7254, 0.283, 0.7275], ["O", 0.8747, 0.0102, 0.918], ["Zn", 0.1623, 0.4901, 0.9382], ["Zn", 0.0204, 0.8313, 0.6248], ["O", 0.1963, 0.4019, 0.864], ["Zn", 0.2931, 0.0475, 0.9326], ["Zn", 0.9326, 0.334, 0.6748], ["Zn", 0.2739, 0.3479, 0.8325], ["Zn", 0.1781, 0.8635, 0.7274], ["O", 0.847, 0.1694, 0.8141], ["O", 0.9604, 0.5868, 0.7607], ["O", 0.2054, 0.7425, 0.7994], ["O", 0.8294, 0.1599, 0.6037], ["O", 0.3858, 0.0329, 0.7944], ["Zn", 0.9201, 0.8785, 0.7464], ["Zn", 0.8528, 0.3307, 0.8347], ["O", 0.8845, 0.2981, 0.8715], ["Zn", 0.3755, 0.8546, 0.7737], ["O", 0.3453, 0.9208, 0.9115], ["Zn", 0.9841, 0.2024, 0.7236], ["O", 0.6868, 0.6693, 0.9194], ["O", 0.3022, 0.2512, 0.7625], ["Zn", 0.7834, 0.9489, 0.6392], ["O", 0.9998, 0.0553, 0.8666], ["Zn", 0.0137, 0.1814, 0.6204], ["O", 0.6146, 0.9726, 0.6515], ["O", 0.9686, 0.788, 0.7154], ["Zn", 0.0242, 0.9782, 0.9027], ["Zn", 0.6153, 0.4271, 0.8497], ["O", 0.965, 0.6619, 0.6529], ["O", 0.1622, 0.1375, 0.8196], ["O", 0.6722, 0.3384, 0.6039], ["Zn", 0.7712, 0.7585, 0.7979], ["O", 0.9368, 0.1239, 0.6575], ["O", 0.8389, 0.6732, 0.9664], ["O", 0.4492, 0.174, 0.6517], ["O", 0.3462, 0.472, 0.9213], ["O", 0.2353, 0.1326, 0.9022], ["O", 0.3431, 0.1911, 0.6033], ["O", 0.9901, 0.781, 0.9073], ["Zn", 0.5767, 0.1826, 0.7944], ["O", 0.1389, 0.5987, 0.9016], ["Zn", 0.2805, 0.1945, 0.7254], ["Zn", 0.6666, 0.6402, 0.6245], ["Zn", 0.1687, 0.7827, 0.8908], ["O", 0.1254, 0.4745, 0.6598], ["Zn", 0.1953, 0.0791, 0.8589], ["Zn", 0.3442, 0.8274, 0.9467], ["O", 0.4914, 0.994, 0.9668], ["O", 0.5719, 0.4742, 0.6538], ["Al", 0.0735, 0.4441, 0.8796], ["O", 0.0149, 0.3252, 0.9147], ["Zn", 0.5156, 0.0172, 0.8851], ["Zn", 0.4917, 0.8379, 0.6233], ["Zn", 0.1826, 0.5647, 0.8192], ["O", 0.0037, 0.5144, 0.7053], ["O", 0.7474, 0.7726, 0.6611], ["Zn", 0.9704, 0.682, 0.8452], ["Zn", 0.978, 0.166, 0.9457], ["Zn", 0.3104, 0.3507, 0.8894], ["O", 0.2776, 0.3107, 0.6514], ["Zn", 0.1138, 0.6454, 0.673], ["O", 0.6584, 0.3216, 0.9664], ["O", 0.3398, 0.6738, 0.6047], ["O", 0.0968, 0.8995, 0.7661], ["Zn", 0.8159, 0.8465, 0.9448], ["Zn", 0.2359, 0.0876, 0.7872], ["Zn", 0.6264, 0.3446, 0.673], ["Zn", 0.8764, 0.204, 0.7753], ["O", 0.5084, 0.491, 0.967], ["O", 0.8384, 0.6682, 0.6041], ["Al", 0.4243, 0.3307, 0.6313], ["O", 0.4079, 0.6094, 0.6962], ["O", 0.8224, 0.1651, 0.9667], ["Zn", 0.0962, 0.536, 0.7408], ["Zn", 0.8682, 0.5761, 0.7181], ["O", 0.9939, 0.9985, 0.9655], ["Al", 0.6717, 0.8952, 0.752], ["O", 0.1611, 0.8704, 0.8542], ["O", 0.6453, 0.8132, 0.9656], ["O", 0.995, 0.9937, 0.6049], ["O", 0.1654, 0.3418, 0.6022], ["O", 0.5063, 0.9683, 0.8465], ["Zn", 0.653, 0.1499, 0.9485], ["Zn", 0.6795, 0.4943, 0.9482], ["Zn", 0.3178, 0.006, 0.6761], ["O", 0.6917, 0.3552, 0.8185], ["Zn", 0.9498, 0.0601, 0.8286], ["O", 0.2872, 0.4859, 0.8045], ["Zn", 0.9944, 0.6602, 0.9442], ["O", 0.3218, 0.0508, 0.7151], ["O", 0.2774, 0.7402, 0.7386], ["Zn", 0.3212, 0.913, 0.8295], ["O", 0.0036, 0.5037, 0.6032], ["O", 0.678, 0.4143, 0.711], ["O", 0.7198, 0.7597, 0.7597], ["O", 0.4943, 0.4845, 0.6044], ["O", 0.0137, 0.5093, 0.9643], ["O", 0.8121, 0.5005, 0.9186], ["Zn", 0.5104, 0.6418, 0.9405], ["Al", 0.8072, 0.6403, 0.8994], ["Zn", 0.8099, 0.4659, 0.7869], ["O", 0.3051, 0.8118, 0.6832], ["O", 0.5763, 0.8825, 0.7198], ["O", 0.0556, 0.3496, 0.7554], ["Zn", 0.9317, 0.7964, 0.6757], ["O", 0.1569, 0.2441, 0.7043], ["O", 0.1557, 0.3253, 0.966], ["O", 0.6617, 0.822, 0.6057], ["Al", 0.0509, 0.737, 0.7838], ["O", 0.8131, 0.195, 0.7057], ["Zn", 0.3434, 0.029, 0.6214], ["O", 0.861, 0.0384, 0.7494], ["Zn", 0.1221, 0.1343, 0.6675], ["Zn", 0.3266, 0.332, 0.9486], ["Zn", 0.6762, 0.1727, 0.6262], ["Zn", 0.6778, 0.0179, 0.6883], ["Zn", 0.2267, 0.3665, 0.7732], ["O", 0.1865, 0.8553, 0.604], ["Zn", 0.1704, 0.5066, 0.6213], ["O", 0.3311, 0.1684, 0.9646], ["Zn", 0.5708, 0.6227, 0.678], ["O", 0.4166, 0.3273, 0.8561], ["O", 0.6516, 0.152, 0.9092], ["O", 0.7821, 0.5928, 0.864], ["Zn", 0.8496, 0.494, 0.6269], ["Al", 0.3928, 0.7603, 0.7085], ["O", 0.7663, 0.8824, 0.8234], ["O", 0.1701, 0.8322, 0.9637], ["O", 0.0342, 0.5328, 0.844], ["O", 0.7315, 0.2706, 0.7669], ["Zn", 0.6454, 0.9651, 0.8204], ["O", 0.5029, 0.0093, 0.6035]]}, "definitions": "The barrier for holes is the channel's valence edge less the insulator's, and that for electrons is the insulator's conduction edge less the channel's. By our own rule, the glass's valence edge passes over one filled level for every 20 anions, which in oxides usually puts it 0.2 to 0.7 eV under the highest, and with nitrogen can put it further. Its conduction edge passes over up to as many empty levels that are spread over fewer than ten atoms.", "run_times": ["r²SCAN and HSE06 on the channel's crystal (8 atoms): 8 s on 16 vCPUs (Intel Xeon).", "melt, quench and vibrations of the glass with PET-MAD, 6 runs (131 atoms): 2,830 to 7,394 s each on 4 vCPUs (AMD EPYC).", "r²SCAN relaxation of the glass in the DFT code, 6 runs (131 atoms): 247 to 919 s each on 16 vCPUs (AMD EPYC).", "levels of the glass in the DFT code, once with HSE06 and twice with dielectric-dependent PBE0, 6 runs (131 atoms): 426 to 666 s each on 16 vCPUs (AMD EPYC).", "melt and quench of the insulator on the channel with PET-MAD, 10 runs (309 atoms): 797 to 2,002 s each on 16 vCPUs (AMD EPYC, Intel Xeon).", "r²SCAN relaxation of the stack in the DFT code, 10 runs (405 atoms): 226 to 1,114 s each on 16 vCPUs (AMD EPYC, Intel Xeon)."]}